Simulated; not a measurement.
{"series": "Core levels after adsorption of MeOH on monoclinic HfO₂(-111)", "what_changes": "how the surface is ended", "about": "These values are gathered from the members' own records, and the series may have further members that aren't given here. A pair of members is compared in the methods that have both. The methods disagree on it if two put it in opposite orders, each by more than any stated margin, and it's otherwise too close to tell if one is within that margin. Signs are counted likewise. A percentage is null where the mean size is within the margin. Agreement between methods doesn't show that they're right.", "quantities": [{"quantity": "O 1s binding energy from the clean face's vacuum level, in eV", "methods_and_checks": ["Plane-wave PAW DFT in VASP 6.6.1, as the difference of total energies with and without a core hole, corrected on a surface for the hole's periodic images. Each functional takes the same structure, which r²SCAN+rVV10 in our DFT code relaxed, mostly from a learned potential's proposal. Each element's binding energies are tied to one measured line, so the functionals' agreement on their size shows little, and it's their changes between members that test them. The runs have a frozen core, and on our test molecules r²SCAN's 2p shifts of Al, Si, P and S were on average 6 to 7% larger than all-electron PySCF's, by up to 0.6 eV, and some metals' were off by as large a share or more. A small shift whose initial- and final-state parts nearly cancel can be off by a larger one. A member with unlike atoms of an element gives the sort that its note names. Unless the quantity names an element, that atom can be of another element from one member to the next, as the one that binds comes first. Outside metals each face has its own zero, its vacuum level, so a change of binding energy between faces includes that of their potentials, and spectra wouldn't show it as it stands. Members can differ in their site and coverage, and their own records have the known errors."], "members": [{"member": "bare monoclinic HfO₂(-111)", "note": "1s of O in MeOH, bonded to H and C, and to Hf of the surface; its sort is unchecked against measurements", "r²SCAN": 537.89, "HSE06": 537.88, "PBEsol": 537.94}, {"member": "chlorinated monoclinic HfO₂(-111), with 2.3 terminal Cl and 6.9 bridging Cl per nm²", "note": "1s of O in MeOH, bonded to H and C, and to Hf of the surface; its sort is unchecked against measurements", "r²SCAN": 538.93, "HSE06": 538.95, "PBEsol": 538.92}, {"member": "fluorinated monoclinic HfO₂(-111), with 18.3 F per nm²", "note": "1s of O in MeOH, bonded to H and C, and to Hf of the surface; its sort is unchecked against measurements", "r²SCAN": 540.07, "HSE06": 540.12, "PBEsol": 540.03}, {"member": "hydroxylated monoclinic HfO₂(-111), with 2.3 terminal OH and 2.3 bridging OH per nm²", "note": "1s of O in MeOH, bonded to H and C, and to Hf of the surface; its sort is unchecked against measurements", "r²SCAN": 537.99, "HSE06": 538.0, "PBEsol": 538.0}, {"member": "hydroxylated monoclinic HfO₂(-111), with 2.3 terminal OH, 2.3 bridging OH and 2.3 H₂O per nm²", "note": "1s of O in MeOH, bonded to H and C, and to Hf of the surface; its sort is unchecked against measurements", "r²SCAN": 538.67, "HSE06": 538.69, "PBEsol": 538.64}], "agreement": {"margin": 0.1, "all methods": {"on_each_member's_sign": {"agree": 5, "disagree": 0}, "on_each_pair's_order": {"agree": 9, "disagree": 0, "too_close_to_tell": 1}}, "HSE06 against r²SCAN": {"on_each_member's_sign": {"agree": 5, "disagree": 0}, "on_each_pair's_order": {"agree": 9, "disagree": 0, "too_close_to_tell": 1}, "mean_difference": 0.018, "mean_absolute_difference_as_percent_of_the_mean_size": 0.0, "mean_absolute_difference_in_changes_between_members_as_percent_of_their_mean_size": 2.5}, "PBEsol against r²SCAN": {"on_each_member's_sign": {"agree": 5, "disagree": 0}, "on_each_pair's_order": {"agree": 9, "disagree": 0, "too_close_to_tell": 1}, "mean_difference": -0.004, "mean_absolute_difference_as_percent_of_the_mean_size": 0.0, "mean_absolute_difference_in_changes_between_members_as_percent_of_their_mean_size": 4.2}}}, {"quantity": "shift from free MeOH's O bonded to H and C, in eV", "methods_and_checks": ["Plane-wave PAW DFT in VASP 6.6.1, as the difference of total energies with and without a core hole, corrected on a surface for the hole's periodic images. Each functional takes the same structure, which r²SCAN+rVV10 in our DFT code relaxed, mostly from a learned potential's proposal. Each element's binding energies are tied to one measured line, so the functionals' agreement on their size shows little, and it's their changes between members that test them. The runs have a frozen core, and on our test molecules r²SCAN's 2p shifts of Al, Si, P and S were on average 6 to 7% larger than all-electron PySCF's, by up to 0.6 eV, and some metals' were off by as large a share or more. A small shift whose initial- and final-state parts nearly cancel can be off by a larger one. A member with unlike atoms of an element gives the sort that its note names. Unless the quantity names an element, that atom can be of another element from one member to the next, as the one that binds comes first. Outside metals each face has its own zero, its vacuum level, so a change of binding energy between faces includes that of their potentials, and spectra wouldn't show it as it stands. Members can differ in their site and coverage, and their own records have the known errors."], "members": [{"member": "bare monoclinic HfO₂(-111)", "note": "1s of O in MeOH, bonded to H and C, and to Hf of the surface; counted from free MeOH's O bonded to H and C; its sort is unchecked against measurements", "r²SCAN": -1.21, "HSE06": -1.22, "PBEsol": -1.24}, {"member": "chlorinated monoclinic HfO₂(-111), with 2.3 terminal Cl and 6.9 bridging Cl per nm²", "note": "1s of O in MeOH, bonded to H and C, and to Hf of the surface; counted from free MeOH's O bonded to H and C; its sort is unchecked against measurements", "r²SCAN": -0.17, "HSE06": -0.15, "PBEsol": -0.26}, {"member": "fluorinated monoclinic HfO₂(-111), with 18.3 F per nm²", "note": "1s of O in MeOH, bonded to H and C, and to Hf of the surface; counted from free MeOH's O bonded to H and C; its sort is unchecked against measurements", "r²SCAN": 0.97, "HSE06": 1.02, "PBEsol": 0.85}, {"member": "hydroxylated monoclinic HfO₂(-111), with 2.3 terminal OH and 2.3 bridging OH per nm²", "note": "1s of O in MeOH, bonded to H and C, and to Hf of the surface; counted from free MeOH's O bonded to H and C; its sort is unchecked against measurements", "r²SCAN": -1.11, "HSE06": -1.1, "PBEsol": -1.18}, {"member": "hydroxylated monoclinic HfO₂(-111), with 2.3 terminal OH, 2.3 bridging OH and 2.3 H₂O per nm²", "note": "1s of O in MeOH, bonded to H and C, and to Hf of the surface; counted from free MeOH's O bonded to H and C; its sort is unchecked against measurements", "r²SCAN": -0.43, "HSE06": -0.41, "PBEsol": -0.54}], "agreement": {"margin": 0.1, "all methods": {"on_each_member's_sign": {"agree": 5, "disagree": 0}, "on_each_pair's_order": {"agree": 9, "disagree": 0, "too_close_to_tell": 1}}, "HSE06 against r²SCAN": {"on_each_member's_sign": {"agree": 5, "disagree": 0}, "on_each_pair's_order": {"agree": 9, "disagree": 0, "too_close_to_tell": 1}, "mean_difference": 0.018, "mean_absolute_difference_as_percent_of_the_mean_size": 2.8, "mean_absolute_difference_in_changes_between_members_as_percent_of_their_mean_size": 2.5}, "PBEsol against r²SCAN": {"on_each_member's_sign": {"agree": 5, "disagree": 0}, "on_each_pair's_order": {"agree": 9, "disagree": 0, "too_close_to_tell": 1}, "mean_difference": -0.084, "mean_absolute_difference_as_percent_of_the_mean_size": 10.8, "mean_absolute_difference_in_changes_between_members_as_percent_of_their_mean_size": 4.2}}}, {"quantity": "C 1s binding energy from the clean face's vacuum level, in eV", "methods_and_checks": ["Plane-wave PAW DFT in VASP 6.6.1, as the difference of total energies with and without a core hole, corrected on a surface for the hole's periodic images. Each functional takes the same structure, which r²SCAN+rVV10 in our DFT code relaxed, mostly from a learned potential's proposal. Each element's binding energies are tied to one measured line, so the functionals' agreement on their size shows little, and it's their changes between members that test them. The runs have a frozen core, and on our test molecules r²SCAN's 2p shifts of Al, Si, P and S were on average 6 to 7% larger than all-electron PySCF's, by up to 0.6 eV, and some metals' were off by as large a share or more. A small shift whose initial- and final-state parts nearly cancel can be off by a larger one. A member with unlike atoms of an element gives the sort that its note names. Unless the quantity names an element, that atom can be of another element from one member to the next, as the one that binds comes first. Outside metals each face has its own zero, its vacuum level, so a change of binding energy between faces includes that of their potentials, and spectra wouldn't show it as it stands. Members can differ in their site and coverage, and their own records have the known errors."], "members": [{"member": "bare monoclinic HfO₂(-111)", "note": "1s of C in MeOH, bonded to 3 H and O; its sort is unchecked against measurements", "r²SCAN": 291.82, "HSE06": 291.87, "PBEsol": 291.73}, {"member": "chlorinated monoclinic HfO₂(-111), with 2.3 terminal Cl and 6.9 bridging Cl per nm²", "note": "1s of C in MeOH, bonded to 3 H and O; its sort is unchecked against measurements", "r²SCAN": 292.33, "HSE06": 292.37, "PBEsol": 292.2}, {"member": "fluorinated monoclinic HfO₂(-111), with 18.3 F per nm²", "note": "1s of C in MeOH, bonded to 3 H and O; its sort is unchecked against measurements", "r²SCAN": 292.98, "HSE06": 293.05, "PBEsol": 292.85}, {"member": "hydroxylated monoclinic HfO₂(-111), with 2.3 terminal OH and 2.3 bridging OH per nm²", "note": "1s of C in MeOH, bonded to 3 H and O; its sort is unchecked against measurements", "r²SCAN": 291.58, "HSE06": 291.62, "PBEsol": 291.47}, {"member": "hydroxylated monoclinic HfO₂(-111), with 2.3 terminal OH, 2.3 bridging OH and 2.3 H₂O per nm²", "note": "1s of C in MeOH, bonded to 3 H and O; its sort is unchecked against measurements", "r²SCAN": 292.02, "HSE06": 292.08, "PBEsol": 291.89}], "agreement": {"margin": 0.1, "all methods": {"on_each_member's_sign": {"agree": 5, "disagree": 0}, "on_each_pair's_order": {"agree": 10, "disagree": 0}}, "HSE06 against r²SCAN": {"on_each_member's_sign": {"agree": 5, "disagree": 0}, "on_each_pair's_order": {"agree": 10, "disagree": 0}, "mean_difference": 0.052, "mean_absolute_difference_as_percent_of_the_mean_size": 0.0, "mean_absolute_difference_in_changes_between_members_as_percent_of_their_mean_size": 2.4}, "PBEsol against r²SCAN": {"on_each_member's_sign": {"agree": 5, "disagree": 0}, "on_each_pair's_order": {"agree": 10, "disagree": 0}, "mean_difference": -0.118, "mean_absolute_difference_as_percent_of_the_mean_size": 0.0, "mean_absolute_difference_in_changes_between_members_as_percent_of_their_mean_size": 3.0}}}, {"quantity": "shift from free MeOH's C bonded to 3 H and O, in eV", "methods_and_checks": ["Plane-wave PAW DFT in VASP 6.6.1, as the difference of total energies with and without a core hole, corrected on a surface for the hole's periodic images. Each functional takes the same structure, which r²SCAN+rVV10 in our DFT code relaxed, mostly from a learned potential's proposal. Each element's binding energies are tied to one measured line, so the functionals' agreement on their size shows little, and it's their changes between members that test them. The runs have a frozen core, and on our test molecules r²SCAN's 2p shifts of Al, Si, P and S were on average 6 to 7% larger than all-electron PySCF's, by up to 0.6 eV, and some metals' were off by as large a share or more. A small shift whose initial- and final-state parts nearly cancel can be off by a larger one. A member with unlike atoms of an element gives the sort that its note names. Unless the quantity names an element, that atom can be of another element from one member to the next, as the one that binds comes first. Outside metals each face has its own zero, its vacuum level, so a change of binding energy between faces includes that of their potentials, and spectra wouldn't show it as it stands. Members can differ in their site and coverage, and their own records have the known errors."], "members": [{"member": "bare monoclinic HfO₂(-111)", "note": "1s of C in MeOH, bonded to 3 H and O; counted from free MeOH's C bonded to 3 H and O; its sort is unchecked against measurements", "r²SCAN": -0.68, "HSE06": -0.66, "PBEsol": -0.75}, {"member": "chlorinated monoclinic HfO₂(-111), with 2.3 terminal Cl and 6.9 bridging Cl per nm²", "note": "1s of C in MeOH, bonded to 3 H and O; counted from free MeOH's C bonded to 3 H and O; its sort is unchecked against measurements", "r²SCAN": -0.18, "HSE06": -0.15, "PBEsol": -0.28}, {"member": "fluorinated monoclinic HfO₂(-111), with 18.3 F per nm²", "note": "1s of C in MeOH, bonded to 3 H and O; counted from free MeOH's C bonded to 3 H and O; its sort is unchecked against measurements", "r²SCAN": 0.47, "HSE06": 0.52, "PBEsol": 0.37}, {"member": "hydroxylated monoclinic HfO₂(-111), with 2.3 terminal OH and 2.3 bridging OH per nm²", "note": "1s of C in MeOH, bonded to 3 H and O; counted from free MeOH's C bonded to 3 H and O; its sort is unchecked against measurements", "r²SCAN": -0.93, "HSE06": -0.9, "PBEsol": -1.01}, {"member": "hydroxylated monoclinic HfO₂(-111), with 2.3 terminal OH, 2.3 bridging OH and 2.3 H₂O per nm²", "note": "1s of C in MeOH, bonded to 3 H and O; counted from free MeOH's C bonded to 3 H and O; its sort is unchecked against measurements", "r²SCAN": -0.49, "HSE06": -0.44, "PBEsol": -0.59}], "agreement": {"margin": 0.1, "all methods": {"on_each_member's_sign": {"agree": 5, "disagree": 0}, "on_each_pair's_order": {"agree": 10, "disagree": 0}}, "HSE06 against r²SCAN": {"on_each_member's_sign": {"agree": 5, "disagree": 0}, "on_each_pair's_order": {"agree": 10, "disagree": 0}, "mean_difference": 0.036, "mean_absolute_difference_as_percent_of_the_mean_size": 6.5, "mean_absolute_difference_in_changes_between_members_as_percent_of_their_mean_size": 2.4}, "PBEsol against r²SCAN": {"on_each_member's_sign": {"agree": 5, "disagree": 0}, "on_each_pair's_order": {"agree": 10, "disagree": 0}, "mean_difference": -0.09, "mean_absolute_difference_as_percent_of_the_mean_size": 16.4, "mean_absolute_difference_in_changes_between_members_as_percent_of_their_mean_size": 2.4}}}, {"quantity": "shift from the substrate's own line, of a surface atom that the species has changed, in eV", "methods_and_checks": ["Plane-wave PAW DFT in VASP 6.6.1, as the difference of total energies with and without a core hole, corrected on a surface for the hole's periodic images. Each functional takes the same structure, which r²SCAN+rVV10 in our DFT code relaxed, mostly from a learned potential's proposal. Each element's binding energies are tied to one measured line, so the functionals' agreement on their size shows little, and it's their changes between members that test them. The runs have a frozen core, and on our test molecules r²SCAN's 2p shifts of Al, Si, P and S were on average 6 to 7% larger than all-electron PySCF's, by up to 0.6 eV, and some metals' were off by as large a share or more. A small shift whose initial- and final-state parts nearly cancel can be off by a larger one. A member with unlike atoms of an element gives the sort that its note names. Unless the quantity names an element, that atom can be of another element from one member to the next, as the one that binds comes first. Outside metals each face has its own zero, its vacuum level, so a change of binding energy between faces includes that of their potentials, and spectra wouldn't show it as it stands. Members can differ in their site and coverage, and their own records have the known errors."], "members": [{"member": "bare monoclinic HfO₂(-111)", "note": "4f7/2 of surface Hf bonded to 6 O, and to O of the species; its sort is unchecked against measurements", "r²SCAN": 0.08, "HSE06": 0.1, "PBEsol": 0.07}, {"member": "chlorinated monoclinic HfO₂(-111), with 2.3 terminal Cl and 6.9 bridging Cl per nm²", "note": "4f7/2 of surface Hf bonded to 4 O and 3 Cl, and to O of the species; its sort is unchecked against measurements", "r²SCAN": 0.35, "HSE06": 0.38, "PBEsol": 0.32}, {"member": "fluorinated monoclinic HfO₂(-111), with 18.3 F per nm²", "note": "4f7/2 of surface Hf bonded to 3 O and 4 F, and to O of the species; its sort is unchecked against measurements", "r²SCAN": 1.02, "HSE06": 1.06, "PBEsol": 0.96}, {"member": "hydroxylated monoclinic HfO₂(-111), with 2.3 terminal OH and 2.3 bridging OH per nm²", "note": "4f7/2 of surface Hf bonded to 6 O, and to O of the species; its sort is unchecked against measurements", "r²SCAN": 0.17, "HSE06": 0.19, "PBEsol": 0.16}, {"member": "hydroxylated monoclinic HfO₂(-111), with 2.3 terminal OH, 2.3 bridging OH and 2.3 H₂O per nm²", "note": "4f7/2 of surface Hf bonded to 6 O, and to O of the species; its sort is unchecked against measurements", "r²SCAN": 0.27, "HSE06": 0.3, "PBEsol": 0.26}], "agreement": {"margin": 0.1, "all methods": {"on_each_member's_sign": {"agree": 4, "disagree": 0, "too_close_to_tell": 1}, "on_each_pair's_order": {"agree": 7, "disagree": 0, "too_close_to_tell": 3}}, "HSE06 against r²SCAN": {"on_each_member's_sign": {"agree": 4, "disagree": 0, "too_close_to_tell": 1}, "on_each_pair's_order": {"agree": 7, "disagree": 0, "too_close_to_tell": 3}, "mean_difference": 0.028, "mean_absolute_difference_as_percent_of_the_mean_size": 7.4, "mean_absolute_difference_in_changes_between_members_as_percent_of_their_mean_size": 2.4}, "PBEsol against r²SCAN": {"on_each_member's_sign": {"agree": 4, "disagree": 0, "too_close_to_tell": 1}, "on_each_pair's_order": {"agree": 7, "disagree": 0, "too_close_to_tell": 3}, "mean_difference": -0.024, "mean_absolute_difference_as_percent_of_the_mean_size": 6.3, "mean_absolute_difference_in_changes_between_members_as_percent_of_their_mean_size": 5.8}}}]}